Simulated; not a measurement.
{"formula": "RhIrAl2", "space_group": "P4/mmm", "property": "optical response and colour of a metal", "method": {"name": "r²SCAN", "program": "dft", "known_error": "In our tests on 21 metals, its reflectance near 633 nm missed the measured one by 4 percentage points in the median, but by 19 to 28 in copper, TiN and AuAl₂, and in an earlier test by 38 in VN."}, "notes": ["The spectrum is that of independent particles, without local fields or spin–orbit coupling. The free electrons' damping isn't calculated, but taken as 0.1 eV. The transitions between bands are smeared by 0.1 eV, and their lifetimes, which would smooth peaks and dips, are left out.", "A reflectance is a flat surface's at normal incidence, and the colour is that of its mirror reflection in daylight. They and ε are means over polarisations. The film is free-standing and has that mean ε, and the sunlight is AM1.5G. The sphere is far smaller than the wavelength, and a value for a range is a mean over photon energy.", "The lowest plasmon is taken as the first energy at which ε₁ rises through zero with an ε₂ under 2, or under 5 if that zero is sharp. The strongest peak of energy loss can lie far higher. Over 8 eV ε₁ often grazes zero, so the plasmon can be many eV wide, and another zero could have counted. Its energy hasn't been tested against measurement."], "values": {"unscreened_plasma_energy_of_free_electrons_eV": 4.69, "polarisation_of_plasmon_and_onset": "none, as they are those of the mean ε", "lowest_plasmon_eV": 20.17, "interband_onset_eV": null, "reflectance_percent": {"450 nm": 42, "550 nm": 44, "633 nm": 46, "650 nm": 47}, "permittivity_at_633_nm": {"ε1": 1.5, "ε2": 14}, "interband_ε2": {"0.5 eV": 18, "0.75 eV": 24, "1 eV": 27, "1.25 eV": 25, "1.5 eV": 18, "2 eV": 13, "3 eV": 12, "5 eV": 6.2}, "colour_CIELAB": {"L*": 72, "a*": 1, "b*": 2, "C*": 2}, "sunlight_absorbed_by_an_opaque_piece_percent": 48, "daylight_through_a_10_nm_film_percent": 33, "width_of_hyperbolic_range_eV": 0.0, "absorption_of_a_small_sphere_in_water_um2_per_um3": {"400 to 700 nm": 16, "700 to 1350 nm": 6.8}, "mean_interband_ε2_from_800_to_2500_nm": 23}, "structure": {"cell": {"a": 4.227, "c": 2.98}, "sites": [["Rh", "1a", 0, 0, 0], ["Ir", "1c", 0.5, 0.5, 0], ["Al", "2e", 0, 0.5, 0.5]], "relaxed_in": "r²SCAN", "starting_structure": "a calculated one from the Open Quantum Materials Database"}, "ground_state": {"method": "r²SCAN", "program": "dft", "energy_above_hull_meV_per_atom": 0, "magnetic_order": "none"}, "notes_on_the_results": {"notes": ["The mean ε₁ first rises through zero at 1.73 eV, but with an ε₂ of 16 that is too damped to count as a plasmon. The lowest zero that is sharp, or has little loss, is the plasmon at 20.17 eV.", "Up to 8 eV, the mean ε₂ of the transitions between bands has local peaks of 28 at 1.0 eV and 11 at 7.0 eV. It is already over 1 at 0.3 eV, the lowest energy that is looked at, so no onset is given. A clear window, in which it stays under 1 just above the plasmon, is looked for only where the plasmon lies under 5 eV.", "At 633 nm, depending on the polarisation, it reflects 48% across c and 40% along c, a contrast of 9 points by the unrounded values.", "The absorption of a small sphere of it in water has no strong, clear peak between 0.5 and 5 eV, but rises to 59 μm² per μm³ by 5 eV. The sphere's plasmon needs ε₁ near −3.5 and a small ε₂.", "From 1.46 eV to 1.86 eV, ε₁ is negative for one polarisation and positive for another, and that is the widest of several such stretches. But to count as hyperbolic it has to be larger in size than ε₂ in both, and no such range is 0.05 eV wide. Within that stretch it comes nearest at 1.81 eV, where ε is 1.3 + 17i across c and −1.0 + 12i along c."]}, "run_times": {"this_property": ["r²SCAN single point with independent-particle optics (4 atoms, 1,000 k-points, 50 bands, k·p interpolation between the k-points): 29 s on 4 vCPUs (AMD EPYC)."]}}